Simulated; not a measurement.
{"material": "Ge/Al₀.₅₆₂₅Ga₀.₄₃₇₅As₀.₆₈₇₅P₀.₁₂₅Sb₀.₁₈₇₅ on Ge(110)", "family": "junctions between semiconductors of different families", "design": {"substrate": "Ge", "face": "110", "first": "Ge", "second": "Al0.5625Ga0.4375As0.6875P0.125Sb0.1875"}, "junction": "Ge/Al₀.₅₆₂₅Ga₀.₄₃₇₅As₀.₆₈₇₅P₀.₁₂₅Sb₀.₁₈₇₅ on Ge(110)", "substrate": "Ge", "face": "110", "method": "VASP. Each layer is strained to the substrate's lattice and relaxed in r²SCAN+rVV10. Its band edges are HSE06's, plus the shift that spin–orbit coupling gives the valence edge in r²SCAN. A superlattice of the two, relaxed in r²SCAN, lines them up. An alloy's conduction edge is the centre of its lowest unfolded valley. Its valence edge comes from the centre of its cell's three top levels, split again by the standard three-band formula, with its parents' calculated splitting under this strain and the cell's own strength of spin–orbit coupling.", "check_against_measurements": {"summary": "Against 14 measured junctions between families, the barrier for holes missed by 0.38 eV on average and by up to 0.75. Ten have germanium or its tin alloy as one side, six of them from one laboratory, and all ten steps came out too large in size. Only two join a III–V to a II–VI, and both came out about 0.2 eV too small. The other two, with silicon and copper chloride, came out 0.6 eV too small, and silicon-rich layers were left out of these rules after that was seen. Ten were measured on (001), where the offset depends on the interface's make-up, and all were calculated on (110). Barriers for electrons missed by 0.34 on average, their changes were no better than predicting none, and the gaps weren't scored.", "properties": {"barrier for holes": {"bar": "missed, with values 0.38 eV off on average against a bar of 0.34, though its error in a change is 0.17 where predicting no change has 0.49", "least_change_taken_as_resolved": "0.65 eV"}}, "failed": {"barrier for electrons": "an error in a change of 0.34 eV, against a bar of 0.17 and 0.33 for predicting no change"}}, "limits": "The atoms are at rest and the interfaces abrupt. Each layer is taken as coherent and uniform, whether or not it could be grown so. This method's gaps are mostly too small, by up to about 0.3 eV in cubic III–V compounds, 0.5 in cubic II–VI ones and 0.9 in ZnO, so it can close a narrow gap that is really open. Real interfaces between families mix and dope each other, which is left out. Against the centre of the top levels in cells of 256 atoms, in r²SCAN without spin–orbit coupling, an alloy's valence edge was mostly within 0.04 eV, but up to 0.12 too low in alloys of very unlike anions, whose highest, partly localised level lay up to 0.18 above it. The small cell also mixes the valleys, so the conduction edge can lie 0.3 eV above the cell's lowest level, and is then uncertain by about 0.1.", "definition": "A barrier is the step in energy that a carrier meets in passing from the first layer into the second, as the mean of the superlattice's two interfaces. For electrons it is the second layer's conduction edge less the first's, and for holes the first layer's valence edge less the second's.", "barriers_eV": {"HSE06": {"electrons": 0.122, "holes": 0.665}, "HSE06 with spin–orbit coupling": {"electrons": 0.122, "holes": 0.649}}, "alignment_as_calculated": "of type I, with both carriers in the first layer, though its smaller barrier is near enough to zero for the method's error to change the type", "first_layer": {"material": "Ge", "cell": "four atoms", "unstrained_a_by_Vegards_law_A": 5.65, "mean_strain_in_plane_percent": 0.0, "strain_along_growth_axis_percent": -0.0, "mean_tensile_stress_in_plane_GPa": -0.1, "mean_bond_lengths_A": {"Ge–Ge": 2.447}, "band_gap_eV": {"HSE06": 0.812, "HSE06 with spin–orbit coupling": 0.716}, "HSE06_valleys_above_conduction_edge_eV": {"L": [-0.0, -0.0, 0.0, 0.0], "Γ": [0.09], "Δ": [0.24, 0.24, 0.24], "X": [0.44, 0.44, 0.44]}, "r2SCAN_splitting_of_top_two_valence_bands_eV": 0.0, "structure_before_relaxing": {"cell_A": [[3.995, 0.0, 0.0], [0.0, 5.65, 0.0], [0.0, 0.0, 3.995]], "symbols": ["Ge", "Ge", "Ge", "Ge"], "positions_A": [[0.0, 0.0, 0.999], [0.0, 1.412, 2.996], [1.998, 2.825, 2.996], [1.998, 4.238, 0.999]]}, "structure_after_relaxing": {"cell_A": [[3.995, 0.0, 0.0], [0.0, 5.65, 0.0], [0.0, 0.0, 3.995]], "symbols": ["Ge", "Ge", "Ge", "Ge"], "positions_A": [[0.0, 0.0, 0.999], [0.0, 1.412, 2.996], [1.998, 2.825, 2.996], [1.998, 4.238, 0.999]]}}, "second_layer": {"material": "Al0.5625Ga0.4375As0.6875P0.125Sb0.1875", "cell": "one special quasirandom structure of 32 atoms", "unstrained_a_by_Vegards_law_A": 5.723, "mean_strain_in_plane_percent": -1.28, "strain_along_growth_axis_percent": 0.81, "mean_tensile_stress_in_plane_GPa": -2.1, "mean_bond_lengths_A": {"Al–As": 2.446, "Al–P": 2.382, "Al–Sb": 2.593, "Ga–As": 2.449, "Ga–P": 2.398, "Ga–Sb": 2.574}, "band_gap_eV": {"HSE06": 1.599, "HSE06 with spin–orbit coupling": 1.487}, "HSE06_valleys_above_conduction_edge_eV": {"X": [0.18, 0.19, 0.0], "Δ": [0.23, 0.23, 0.07], "L": [0.54, 0.54, 0.28, 0.35], "Γ": [0.4]}, "splitting_of_top_two_valence_bands_from_its_parents_under_this_strain_eV": 0.096, "small_cells_own_highest_level_above_the_valence_edge_eV": -0.021, "structure_before_relaxing": {"cell_A": [[7.99, 0.0, 0.0], [0.0, 11.3, 0.0], [0.0, 0.0, 8.156]], "symbols": ["Al", "As", "Al", "As", "Ga", "As", "Al", "P", "Al", "As", "Al", "As", "Al", "As", "Ga", "As", "Al", "Sb", "Al", "As", "Ga", "Sb", "Ga", "As", "Al", "Sb", "Ga", "As", "Ga", "P", "Ga", "As"], "positions_A": [[0.0, 0.0, 1.02], [0.0, 1.412, 3.059], [1.998, 2.825, 3.059], [1.998, 4.238, 1.02], [0.0, 0.0, 5.098], [0.0, 1.412, 7.137], [1.998, 2.825, 7.137], [1.998, 4.238, 5.098], [0.0, 5.65, 1.02], [0.0, 7.062, 3.059], [1.998, 8.475, 3.059], [1.998, 9.888, 1.02], [0.0, 5.65, 5.098], [0.0, 7.062, 7.137], [1.998, 8.475, 7.137], [1.998, 9.888, 5.098], [3.995, 0.0, 1.02], [3.995, 1.412, 3.059], [5.993, 2.825, 3.059], [5.993, 4.238, 1.02], [3.995, 0.0, 5.098], [3.995, 1.412, 7.137], [5.993, 2.825, 7.137], [5.993, 4.238, 5.098], [3.995, 5.65, 1.02], [3.995, 7.062, 3.059], [5.993, 8.475, 3.059], [5.993, 9.888, 1.02], [3.995, 5.65, 5.098], [3.995, 7.062, 7.137], [5.993, 8.475, 7.137], [5.993, 9.888, 5.098]]}, "structure_after_relaxing": {"cell_A": [[7.99, 0.0, 0.0], [0.0, 11.3, 0.0], [0.0, 0.0, 8.159]], "symbols": ["Al", "As", "Al", "As", "Ga", "As", "Al", "P", "Al", "As", "Al", "As", "Al", "As", "Ga", "As", "Al", "Sb", "Al", "As", "Ga", "Sb", "Ga", "As", "Al", "Sb", "Ga", "As", "Ga", "P", "Ga", "As"], "positions_A": [[0.005, 0.035, 1.002], [0.01, 1.418, 3.073], [1.908, 2.961, 3.116], [1.961, 4.264, 1.002], [-0.002, 0.028, 5.134], [0.018, 1.419, 7.14], [1.887, 2.946, 7.089], [1.959, 4.283, 5.123], [0.003, 5.703, 1.012], [0.014, 7.027, 3.07], [1.883, 8.546, 3.06], [1.942, 9.836, 0.986], [0.038, 5.671, 5.11], [0.006, 7.033, 7.131], [2.014, 8.415, 7.13], [1.952, 9.845, 5.126], [3.992, -0.173, 1.022], [3.987, 1.411, 3.064], [6.084, 2.926, 3.066], [6.03, 4.269, 0.994], [4.0, -0.146, 5.103], [3.984, 1.413, 7.139], [6.095, 2.881, 7.134], [6.025, 4.276, 5.127], [3.995, 5.621, 0.871], [3.991, 7.045, 3.062], [6.101, 8.516, 3.069], [6.048, 9.832, 0.994], [3.954, 5.608, 5.225], [3.986, 7.047, 7.127], [5.974, 8.405, 7.126], [6.039, 9.84, 5.122]]}}, "superlattice_before_relaxing": {"cell_A": [[7.99, 0.0, 0.0], [0.0, 11.3, 0.0], [0.0, 0.0, 32.299]], "symbols": ["Ge", "Ge", "Ge", "Ge", "Ge", "Ge", "Ge", "Ge", "Ge", "Ge", "Ge", "Ge", "Ge", "Ge", "Ge", "Ge", "Ge", "Ge", "Ge", "Ge", "Ge", "Ge", "Ge", "Ge", "Ge", "Ge", "Ge", "Ge", "Ge", "Ge", "Ge", "Ge", "Ge", "Ge", "Ge", "Ge", "Ge", "Ge", "Ge", "Ge", "Ge", "Ge", "Ge", "Ge", "Ge", "Ge", "Ge", "Ge", "Ge", "Ge", "Ge", "Ge", "Ge", "Ge", "Ge", "Ge", "Ge", "Ge", "Ge", "Ge", "Ge", "Ge", "Ge", "Ge", "Al", "As", "Al", "As", "Ga", "As", "Al", "P", "Al", "As", "Al", "As", "Al", "As", "Ga", "As", "Al", "Sb", "Al", "As", "Ga", "Sb", "Ga", "As", "Al", "Sb", "Ga", "As", "Ga", "P", "Ga", "As", "Al", "As", "Al", "As", "Ga", "As", "Al", "P", "Al", "As", "Al", "As", "Al", "As", "Ga", "As", "Al", "Sb", "Al", "As", "Ga", "Sb", "Ga", "As", "Al", "Sb", "Ga", "As", "Ga", "P", "Ga", "As"], "positions_A": [[7.99, 0.0, 0.999], [7.99, 1.412, 2.996], [1.998, 2.825, 2.996], [1.998, 4.238, 0.999], [7.99, 0.0, 4.994], [7.99, 1.412, 6.992], [1.998, 2.825, 6.992], [1.998, 4.238, 4.994], [7.99, 0.0, 8.989], [7.99, 1.412, 10.987], [1.998, 2.825, 10.987], [1.998, 4.238, 8.989], [7.99, 0.0, 12.984], [7.99, 1.412, 14.982], [1.998, 2.825, 14.982], [1.998, 4.238, 12.984], [7.99, 5.65, 0.999], [7.99, 7.062, 2.996], [1.998, 8.475, 2.996], [1.998, 9.888, 0.999], [7.99, 5.65, 4.994], [7.99, 7.062, 6.992], [1.998, 8.475, 6.992], [1.998, 9.888, 4.994], [7.99, 5.65, 8.989], [7.99, 7.062, 10.987], [1.998, 8.475, 10.987], [1.998, 9.888, 8.989], [7.99, 5.65, 12.984], [7.99, 7.062, 14.982], [1.998, 8.475, 14.982], [1.998, 9.888, 12.984], [3.995, 0.0, 0.999], [3.995, 1.412, 2.996], [5.993, 2.825, 2.996], [5.993, 4.238, 0.999], [3.995, 0.0, 4.994], [3.995, 1.412, 6.992], [5.993, 2.825, 6.992], [5.993, 4.238, 4.994], [3.995, 0.0, 8.989], [3.995, 1.412, 10.987], [5.993, 2.825, 10.987], [5.993, 4.238, 8.989], [3.995, 0.0, 12.984], [3.995, 1.412, 14.982], [5.993, 2.825, 14.982], [5.993, 4.238, 12.984], [3.995, 5.65, 0.999], [3.995, 7.062, 2.996], [5.993, 8.475, 2.996], [5.993, 9.888, 0.999], [3.995, 5.65, 4.994], [3.995, 7.062, 6.992], [5.993, 8.475, 6.992], [5.993, 9.888, 4.994], [3.995, 5.65, 8.989], [3.995, 7.062, 10.987], [5.993, 8.475, 10.987], [5.993, 9.888, 8.989], [3.995, 5.65, 12.984], [3.995, 7.062, 14.982], [5.993, 8.475, 14.982], [5.993, 9.888, 12.984], [0.005, 0.035, 16.983], [0.01, 1.418, 19.054], [1.908, 2.961, 19.096], [1.961, 4.264, 16.983], [7.988, 0.028, 21.114], [0.018, 1.419, 23.12], [1.887, 2.946, 23.07], [1.959, 4.283, 21.103], [0.003, 5.703, 16.993], [0.014, 7.027, 19.051], [1.883, 8.546, 19.041], [1.942, 9.836, 16.967], [0.038, 5.671, 21.091], [0.006, 7.033, 23.112], [2.014, 8.415, 23.111], [1.952, 9.845, 21.107], [3.992, 11.127, 17.002], [3.987, 1.411, 19.044], [6.084, 2.926, 19.047], [6.03, 4.269, 16.974], [4.0, 11.154, 21.083], [3.984, 1.413, 23.12], [6.095, 2.881, 23.114], [6.025, 4.276, 21.108], [3.995, 5.621, 16.851], [3.991, 7.045, 19.043], [6.101, 8.516, 19.05], [6.048, 9.832, 16.974], [3.954, 5.608, 21.205], [3.986, 7.047, 23.108], [5.974, 8.405, 23.106], [6.039, 9.84, 21.103], [0.005, 0.035, 25.142], [0.01, 1.418, 27.213], [1.908, 2.961, 27.256], [1.961, 4.264, 25.142], [7.988, 0.028, 29.274], [0.018, 1.419, 31.28], [1.887, 2.946, 31.229], [1.959, 4.283, 29.263], [0.003, 5.703, 25.152], [0.014, 7.027, 27.21], [1.883, 8.546, 27.2], [1.942, 9.836, 25.126], [0.038, 5.671, 29.25], [0.006, 7.033, 31.271], [2.014, 8.415, 31.27], [1.952, 9.845, 29.266], [3.992, 11.127, 25.162], [3.987, 1.411, 27.204], [6.084, 2.926, 27.206], [6.03, 4.269, 25.133], [4.0, 11.154, 29.243], [3.984, 1.413, 31.279], [6.095, 2.881, 31.273], [6.025, 4.276, 29.267], [3.995, 5.621, 25.011], [3.991, 7.045, 27.202], [6.101, 8.516, 27.209], [6.048, 9.832, 25.133], [3.954, 5.608, 29.364], [3.986, 7.047, 31.267], [5.974, 8.405, 31.266], [6.039, 9.84, 29.262]]}, "superlattice_after_relaxing": {"cell_A": [[7.99, 0.0, 0.0], [0.0, 11.3, 0.0], [0.0, 0.0, 32.299]], "symbols": ["Ge", "Ge", "Ge", "Ge", "Ge", "Ge", "Ge", "Ge", "Ge", "Ge", "Ge", "Ge", "Ge", "Ge", "Ge", "Ge", "Ge", "Ge", "Ge", "Ge", "Ge", "Ge", "Ge", "Ge", "Ge", "Ge", "Ge", "Ge", "Ge", "Ge", "Ge", "Ge", "Ge", "Ge", "Ge", "Ge", "Ge", "Ge", "Ge", "Ge", "Ge", "Ge", "Ge", "Ge", "Ge", "Ge", "Ge", "Ge", "Ge", "Ge", "Ge", "Ge", "Ge", "Ge", "Ge", "Ge", "Ge", "Ge", "Ge", "Ge", "Ge", "Ge", "Ge", "Ge", "Al", "As", "Al", "As", "Ga", "As", "Al", "P", "Al", "As", "Al", "As", "Al", "As", "Ga", "As", "Al", "Sb", "Al", "As", "Ga", "Sb", "Ga", "As", "Al", "Sb", "Ga", "As", "Ga", "P", "Ga", "As", "Al", "As", "Al", "As", "Ga", "As", "Al", "P", "Al", "As", "Al", "As", "Al", "As", "Ga", "As", "Al", "Sb", "Al", "As", "Ga", "Sb", "Ga", "As", "Al", "Sb", "Ga", "As", "Ga", "P", "Ga", "As"], "positions_A": [[7.995, -0.008, 0.987], [7.992, 1.493, 2.943], [2.003, 2.915, 2.95], [1.991, 4.298, 0.922], [7.992, 0.09, 4.962], [7.992, 1.496, 6.971], [1.999, 2.909, 6.988], [2.0, 4.303, 4.973], [7.991, 0.084, 8.973], [7.991, 1.493, 10.978], [1.999, 2.91, 10.997], [1.996, 4.323, 8.99], [7.991, 0.083, 12.979], [7.987, 1.432, 15.014], [1.991, 2.831, 14.954], [2.005, 4.33, 13.003], [7.997, 5.701, 1.053], [7.99, 7.151, 3.013], [1.992, 8.553, 3.008], [2.005, 9.869, 0.959], [7.992, 5.713, 4.985], [7.992, 7.139, 6.976], [1.997, 8.556, 6.987], [1.999, 9.976, 4.994], [7.991, 5.737, 8.979], [7.991, 7.141, 10.979], [1.997, 8.555, 10.993], [1.996, 9.966, 8.99], [7.99, 5.733, 12.975], [7.989, 7.084, 15.003], [1.987, 8.487, 14.938], [2.004, 9.979, 12.989], [3.996, -0.042, 1.138], [3.997, 1.496, 3.022], [5.991, 2.913, 2.965], [6.005, 4.304, 0.947], [3.996, 0.09, 5.012], [3.996, 1.497, 6.999], [5.993, 2.907, 6.992], [5.994, 4.303, 4.982], [3.996, 0.076, 8.979], [3.995, 1.496, 10.959], [5.992, 2.908, 10.991], [5.996, 4.323, 8.989], [3.995, 0.101, 12.951], [3.999, 1.429, 14.987], [6.001, 2.837, 14.937], [5.986, 4.331, 12.991], [3.993, 5.716, 0.968], [3.999, 7.154, 2.961], [6.002, 8.56, 3.001], [5.989, 9.868, 0.942], [3.997, 5.72, 4.953], [3.996, 7.141, 6.955], [5.996, 8.556, 6.986], [5.993, 9.977, 4.992], [3.996, 5.735, 8.961], [3.995, 7.145, 10.958], [5.994, 8.555, 10.997], [5.996, 9.966, 8.992], [3.996, 5.756, 12.966], [3.997, 7.085, 15.015], [6.004, 8.495, 14.952], [5.987, 9.98, 12.995], [0.002, 0.023, 17.026], [0.012, 1.339, 19.124], [1.905, 2.873, 19.145], [1.962, 4.173, 17.032], [7.988, -0.062, 21.154], [0.018, 1.343, 23.143], [1.887, 2.867, 23.076], [1.957, 4.218, 21.126], [0.002, 5.64, 16.981], [0.015, 6.949, 19.055], [1.888, 8.471, 19.038], [1.958, 9.844, 16.999], [0.037, 5.605, 21.108], [0.002, 6.959, 23.13], [2.014, 8.336, 23.121], [1.951, 9.758, 21.112], [3.994, 11.181, 16.881], [3.983, 1.331, 19.033], [6.086, 2.831, 19.086], [6.031, 4.173, 17.01], [3.997, 11.068, 21.074], [3.983, 1.333, 23.116], [6.094, 2.804, 23.118], [6.024, 4.21, 21.121], [3.997, 5.518, 16.913], [3.987, 6.961, 19.083], [6.093, 8.437, 19.055], [6.033, 9.841, 17.024], [3.952, 5.538, 21.247], [3.985, 6.972, 23.143], [5.969, 8.329, 23.117], [6.037, 9.756, 21.112], [0.003, -0.043, 25.153], [0.007, 1.345, 27.21], [1.904, 2.883, 27.234], [1.961, 4.189, 25.137], [7.985, -0.053, 29.261], [0.007, 1.374, 31.247], [1.889, 2.91, 31.194], [1.952, 4.211, 29.219], [0.0, 5.622, 25.165], [0.012, 6.954, 27.217], [1.882, 8.468, 27.188], [1.943, 9.765, 25.125], [0.036, 5.603, 29.264], [0.008, 7.012, 31.278], [2.042, 8.4, 31.302], [1.943, 9.76, 29.249], [3.99, 11.06, 25.175], [3.985, 1.335, 27.234], [6.083, 2.849, 27.194], [6.026, 4.192, 25.132], [3.998, 11.047, 29.264], [3.991, 1.371, 31.269], [6.092, 2.871, 31.288], [6.031, 4.199, 29.242], [3.993, 5.544, 25.038], [3.989, 6.97, 27.228], [6.099, 8.44, 27.192], [6.043, 9.763, 25.13], [3.955, 5.515, 29.383], [3.987, 6.988, 31.263], [5.949, 8.386, 31.284], [6.045, 9.754, 29.238]]}, "run_times": ["r²SCAN+rVV10 relaxation of a strained layer in VASP, 2 runs (4 to 32 atoms): 65 to 1,791 s each on 16 vCPUs (AMD EPYC, Intel Xeon).", "r²SCAN and HSE06 levels of a strained layer in VASP, 2 runs (4 to 32 atoms): 246 to 1,262 s each on 16 vCPUs (AMD EPYC, Intel Xeon).", "r²SCAN levels of a strained layer, without and with spin–orbit coupling, in VASP, 2 runs (4 to 32 atoms): 62 to 373 s each on 16 vCPUs (AMD EPYC, Intel Xeon).", "r²SCAN relaxation of the superlattice in VASP (128 atoms): 2,860 s on 60 vCPUs (AMD EPYC)."]}